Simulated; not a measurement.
{"formula": "Ca2Fe(PO4)2·4H2O", "space_group": "P-1", "property": "effective masses", "method": {"name": "r²SCAN+U without spin–orbit coupling or phonons, as the bare bands' conductivity masses, averaged over each edge's carriers at 300 K", "program": "The DFT code and BoltzTraP2 26.3.1"}, "notes": ["A carrier's mass is the harmonic mean over directions.", "The distance to the next band is the least at one k-point, among the states within 0.1 eV of the edge.", "A density-of-states mass is that of one band with both spins which would hold as many carriers.", "The moments are held in their order, which a real crystal may have lost at 300 K. Another order, even of nearly the same energy, can halve or double a heavy mass.", "Values are capped at 50 mₑ. A heavier mass is only rough, and the interpolation's noise can make it far too light.", "These masses can depend strongly on the U, and with the same U two codes differed by a quarter in one of our tests. Real carriers in such a crystal may hop as small polarons, which are left out.", "Coordinates of k are in the reciprocal axes of the conventional cell.", "The remaining notes are on the crystal's structure and ground state.", "In our tests on oxides, the gap in r²SCAN with a U missed measured ones by 0.5 eV on average, and was about as often too wide as too narrow.", "r²SCAN+U can choose the wrong magnetic order, or give one to a crystal that really has none."], "caution": "Some of these results are doubtful; see the notes after them.", "structure": {"cell": {"a": 5.889, "b": 6.42, "c": 6.829, "alpha": 70.37, "beta": 78.31, "gamma": 75.53}, "sites": [["Ca", "2i", 0.294, 0.3395, 0.2098], ["Fe", "1a", 0, 0, 0], ["H", "2i", 0.1795, 0.8574, 0.3761], ["H", "2i", 0.2335, 0.8275, 0.7097], ["H", "2i", 0.3225, 0.0572, 0.6758], ["H", "2i", 0.3739, 0.8353, 0.1937], ["P", "2i", 0.2267, 0.4367, 0.717], ["O", "2i", 0.0224, 0.3307, 0.873], ["O", "2i", 0.1141, 0.6874, 0.6248], ["O", "2i", 0.2396, 0.9472, 0.2337], ["O", "2i", 0.3105, 0.9044, 0.7771], ["O", "2i", 0.32, 0.3167, 0.5497], ["O", "2i", 0.4255, 0.4086, 0.847]], "relaxed_in": "r²SCAN+U (U = 2.5 eV on Fe)", "starting_structure": "a measured one from the Crystallography Open Database"}, "values": {"electron_mass_mₑ": "over 50", "electron_masses_by_direction_mₑ": {"at 6° from b": 41, "at 6° from the normal to the bc plane": "over 50", "at 6° from the normal to the ab plane": "over 50"}, "electron_density_of_states_mass_mₑ": 19, "effective_density_of_conduction_states_at_300_K_per_cm3": 2e+21, "conduction_bottom_at": "zone-boundary point k = (0, 0, 0.5)", "distance_to_the_next_conduction_band_of_its_spin_eV": 0.02, "distance_to_the_conduction_bottom_of_the_other_spin_eV": 0.33, "hole_mass_mₑ": "over 50", "hole_masses_by_direction_mₑ": {"at 12° from [1−10]": "over 50", "at 11° from [111]": "over 50", "at 13° from [11−1]": "over 50"}, "hole_density_of_states_mass_mₑ": 28, "effective_density_of_valence_states_at_300_K_per_cm3": 3.6e+21, "valence_top_at": "zone-boundary point k = (0.5, 0.5, 0)", "distance_to_the_next_valence_band_of_its_spin_eV": 1.66, "distance_to_the_valence_top_of_the_other_spin_eV": 0.98}, "ground_state": {"method": "r²SCAN+U", "program": "dft", "energy_above_hull_meV_per_atom": 0, "magnetic_order": "ferromagnetic", "kind_of_order_is_decided_in_this_method": false}, "notes_on_the_results": {"notes": ["The conduction band comes within 0.02 eV of its bottom at the zone-boundary point k = (0.5, 0, 0.5) too.", "Electrons, whose edge lies at the zone-boundary point k = (0, 0, 0.5): 41.3 mₑ at 6° from b, 140 at 6° from the normal to the bc plane and 340 at 6° from the normal to the ab plane, with a harmonic mean of 88. Their band comes within 0.02 eV of that edge at the zone-boundary point k = (0.5, 0, 0.5), where the gap counts as direct. Their density-of-states mass, that of one band with both spins which would hold as many carriers as all their valleys do, is 18.8 mₑ. At the edge's own wavevector, the next band of its spin lies 0.06 eV higher. Among the states within 0.1 eV of the edge, that vertical distance falls to about 0.02 eV. The other spin's edge lies about 0.33 eV higher.", "The valence band comes within 0.02 eV of its top at the zone-boundary point k = (0.5, 0, 0.5) too.", "Holes, whose edge lies at the zone-boundary point k = (0.5, 0.5, 0): 1200 mₑ at 12° from [1−10], 3700 at 11° from [111] and 5200 at 13° from [11−1], with a harmonic mean of 2300. Their band comes within 0.02 eV of that edge at the zone-boundary point k = (0.5, 0, 0.5), where the gap counts as direct. Their density-of-states mass, that of one band with both spins which would hold as many carriers as all their valleys do, is 27.6 mₑ. At the edge's own wavevector, the next band of its spin lies 1.74 eV lower. Among the states within 0.1 eV of the edge, that vertical distance falls to about 1.66 eV. The other spin's edge lies about 0.98 eV lower.", "HSE06 puts the valence top at zone-boundary point k = (0, 0, 0.5), so the holes' masses may differ from these.", "The remaining notes are on the crystal's structure and ground state.", "The magnetic order is undecided, since the lowest states are too close to rank with confidence."], "on_the_method": {"known_error": "We have no test on magnets or on bands as narrow as its electrons' and holes', whose masses depend strongly on the functional and the U, and whose real carriers often hop as small polarons."}}, "run_times": {"this_property": ["r²SCAN+U single point with band energies, 5 runs (25 atoms, 180 k-points, spin-polarised): from 21 s (bands at 1 k-point) to 39 s (bands at 320 k-points) on 16 vCPUs (AMD EPYC), summing to 2.7 min.", "BoltzTraP2, band interpolation and Boltzmann transport (25 atoms, 5 bands, 160 irreducible k-points): 5 s on 4 vCPUs (AMD EPYC).", "Together these used 43 vCPU-minutes."]}}